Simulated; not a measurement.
{"formula": "Bi3TaO7", "space_group": "C222_1", "property": "relaxed structure and formation energy", "method": {"name": "r²SCAN", "program": "dft", "known_error": "On oxides and halides in our tests, it missed measured formation enthalpies by 0.07 eV per atom and volumes by 1% on average. Its competing phases and elements may have used any of our builds. Put on one zero, their energies agreed within 0.13 meV per atom in nine of ten, but about one magnetic run in fifty ended in another state."}, "notes": ["A learned potential took the relaxation's first steps, and DFT finished it. No distortion of lower symmetry was looked for, except any that an order of spins or orbitals brings, so the crystal may be unstable against one.", "The values with spin–orbit coupling rest on a further run, with no atom moved. All the others leave it out. In our tests on four compounds of Pb, formation energies lay 0.12 eV per atom below measured enthalpies on average without the coupling, and 0.03 below with it.", "The hull is built from a list of measured and predicted phases of these elements, in the same method. Most of those were relaxed by a learned potential and then loosely by DFT, which in a few left the potential's cell as it was.", "In our tests the cohesive energies of 22 transition metals missed by 0.4 eV per atom on average, and a compound carries its elements' errors in proportion.", "Without spin–orbit coupling, which lowers free atoms of Tl, Pb, Bi and Po, the cohesive energy is too high.", "A label such as Bi1 counts that element's sites, in the structure's order.", "The formation energy is relative to rhombohedral Bi, bcc Ta and O₂ molecules.", "With spin–orbit coupling a gap in r²SCAN is usually too narrow, so it needn't be nearer the real one than the gap without."], "structure": {"cell": {"a": 7.876, "b": 10.931, "c": 7.608}, "sites": [["Bi", "4a", 0.0475, 0, 0], ["Bi", "8c", 0.2388, 0.2553, 0.7573], ["Ta", "4a", 0.5052, 0, 0], ["O", "4b", 0, 0.1354, 0.25], ["O", "4b", 0, 0.5527, 0.25], ["O", "4b", 0, 0.863, 0.25], ["O", "8c", 0.161, 0.3701, 0.0518], ["O", "8c", 0.2027, 0.3855, 0.4612]], "relaxed_in": "r²SCAN", "before_relaxation": {"source": "a calculated one from the Alexandria database", "space_group": "C222_1", "cell": {"a": 7.961, "b": 10.991, "c": 7.669}, "sites": [["Bi", "4a", 0.049, 0, 0], ["Bi", "8c", 0.238, 0.2578, 0.7575], ["Ta", "4a", 0.5058, 0, 0], ["O", "4b", 0, 0.1345, 0.25], ["O", "4b", 0, 0.5527, 0.25], ["O", "4b", 0, 0.8614, 0.25], ["O", "8c", 0.162, 0.3698, 0.0495], ["O", "8c", 0.2015, 0.3844, 0.4643]]}}, "values": {"formation_energy_eV_per_atom": -1.897, "energy_above_hull_meV_per_atom": 20, "cohesive_energy_eV_per_atom": 5.05, "band_gap_eV": 2.76, "gap_is_direct": false, "least_direct_gap_eV": 2.86, "density_g_per_cm3": 9.33, "volume_Å3_per_atom": 14.89, "magnetic_order": "none", "formation_energy_with_spin_orbit_eV_per_atom": -1.76, "band_gap_with_spin_orbit_eV": 2.35, "least_direct_gap_with_spin_orbit_eV": 2.43, "dimensions_of_bonding": 3, "is_polar": false, "nearest_neighbours_Å": {"Ta–O": 1.92, "Bi–O": 2.22}, "neighbours": {"Bi1": "6 O (2 at 2.35, 2 at 2.44 and 2 at 2.45 Å)", "Bi2": "7 O at 2.22 to 2.82 Å", "Ta": "6 O (2 at 1.92, 2 at 1.99 and 2 at 2.08 Å) [TaO₆ octahedron, angles 76 to 100°]", "O1": "4 Bi (2 at 2.38 and 2 at 2.44 Å)", "O2": "2 Ta at 1.99 Å (146° apart) and 2 Bi at 2.82 Å", "O3": "4 Bi (2 at 2.28 and 2 at 2.45 Å)", "O4": "1 Ta at 1.92 Å and 2 Bi at 2.22 and 2.64 Å", "O5": "1 Ta at 2.08 Å and 3 Bi (1 at 2.23, 1 at 2.35 and 1 at 2.68 Å)"}, "shortest_distances_of_other_pairs_Å": {"Bi–Ta": 3.6, "Bi–Bi": 3.67, "Ta–Ta": 3.8}, "lowest_mixture_of_other_formulas": [{"formula": "Bi4Ta2O11", "space_group": "P-1", "share_of_atoms": 0.773, "formation_energy_eV_per_atom": -2.099, "structure_is_from": "the Materials Project"}, {"formula": "Bi2O3", "space_group": "P2_1/c", "share_of_atoms": 0.227, "formation_energy_eV_per_atom": -1.284, "structure_is_from": "the Materials Project"}], "energy_above_that_mixture_meV_per_atom": 17}, "measured": ["Measured on Bi3TaO7 (phase not stated): density 9.327 g/cm³ (from XRD lattice parameters)."], "notes_on_the_results": {"notes": ["Through its 6 O, Bi1 shares edges with 6 Bi and 1 Ta, and corners with 4 Bi (Bi–O–Bi 115 to 119°). Through its 7 O, Bi2 shares edges with 5 Bi and 2 Ta, and corners with 3 Bi and 2 Ta. Through its 6 O, Ta shares edges with 5 Bi, and corners with 4 Bi and 2 Ta (Ta–O–Ta 146°).", "The crystal lies 20 meV per atom above another structure of this formula, one built by analogy with a form of Gd₃TaO₇, in space group P-1. That structure has a formation energy of −1.916 eV per atom and 14.9 Å³ per atom, and is listed with 22 atoms in its primitive cell. On its own mesh of k-points, that structure's gap is 3.0 eV in r²SCAN.", "The relaxed crystal is itself among the listed phases, one from Alexandria.", "No moments survive from a start with parallel spins.", "The band gap is indirect, from the zone-boundary point k = (0.5, 0.5, 0) to the zone-boundary point k = (0, 1, 0). The least direct gap lies at the zone-boundary point k = (0, 1, 0). Here k is in the reciprocal axes of the conventional cell.", "Without spin–orbit coupling, a wide gap in r²SCAN of an oxide of Bi is typically within about 10% of the measured edge of absorption."]}, "run_times": {"relaxation_and_ground_state": ["The learned potential PET-MAD, first guess at the structure, which DFT may not use (22 atoms): 12 s on 4 vCPUs (AMD EPYC).", "r²SCAN single point, 3 runs (22 atoms): from 13 s (3×3×3 k-mesh) to 34 s (128 k-points) on 4 vCPUs (AMD EPYC), summing to 75 s.", "r²SCAN relaxation (22 atoms, 36 k-points, 7 steps): 13 s on 16 vCPUs (AMD EPYC).", "r²SCAN single point with band energies, 2 runs (22 atoms, 36 k-points): 12 s (bands at 27 k-points) and 19 s (bands at 55 k-points) on 16 vCPUs (AMD EPYC).", "r²SCAN+SOC single point with band energies, 2 runs (22 atoms, 3×3×3 k-mesh): 24 s (with a search for the band edges over many further k-points) and 30 s (bands at 12 k-points) on 16 vCPUs (AMD EPYC).", "Together these used 32 vCPU-minutes."]}}